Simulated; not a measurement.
{"formula": "HgFeCl2", "space_group": "C2/m", "property": "altermagnetism and spin splitting", "method": {"name": "r²SCAN+U+rVV10 (U = 2.5 eV on Fe)", "program": "dft", "known_error": "Its classing of a given order agreed with a second analysis for all 137 antiferromagnets in our tests, so it is as sure as the calculated order and structure."}, "notes": ["These values belong to the calculated collinear order, which may well not be the real one, and another order would have others.", "The values leave out spin–orbit coupling.", "The remaining notes are on the crystal's structure and ground state.", "In our tests on five chlorides and bromides, the gap in r²SCAN with a U was up to 1.5 eV too narrow.", "r²SCAN+U+rVV10 can choose the wrong magnetic order, or give one to a crystal that really has none."], "caution": "The crystal's structure or ground state is in some doubt; see the notes after the results.", "values": {"is_altermagnet": false, "largest_spin_moment_within_a_sphere_μB": 3.61}, "structure": {"cell": {"a": 6.204, "b": 3.506, "c": 9.25, "beta": 102.73}, "sites": [["Hg", "2a", 0, 0, 0], ["Fe", "2d", 0, 0.5, 0.5], ["Cl", "4i", 0.2165, 0, 0.6551]], "relaxed_in": "r²SCAN+U+rVV10 (U = 2.5 eV on Fe)", "starting_structure": "a calculated one from the Alexandria database"}, "ground_state": {"method": "r²SCAN+U+rVV10", "program": "dft", "energy_above_hull_meV_per_atom": 60, "magnetic_order": "antiferromagnetic", "kind_of_order_is_decided_in_this_method": false}, "notes_on_the_results": {"notes": ["In the calculated order, spins are parallel out to 7.13 Å, and opposed in all of the Fe–Fe pairs at 9.25 Å and in none at 9.30 Å. The real crystal's pattern can be another.", "It isn't an altermagnet, since a translation takes one spin's atoms to the other's, which makes the two spins' bands the same at every k-point. None of the orders that were searched is one.", "The remaining notes are on the crystal's structure and ground state.", "The crystal's structure is within 0.1 Å of space group R-3m.", "The magnetic order is undecided, since the lowest states are too close to rank with confidence."]}}